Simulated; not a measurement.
{"formula": "Ca2PdZn3Al4", "space_group": "P-4m2", "property": "electric field gradients and quadrupole couplings", "method": {"name": "r²SCAN", "program": "our DFT code", "known_error": "In our tests on 74 crystals, 83 quadrupole couplings of various elements lay typically 10% from the measured ones, and within 25% four times in five, though small ones can be far off."}, "notes": ["The gradients are for atoms at rest. Vzz is the tensor's principal value of largest size. A coupling is the size of eQVzz/h, for the isotope's tabulated quadrupole moment Q (Stone, IAEA, INDC(NDS)-0833, 2021). A site's number counts its element's sites in the structure's order.", "The gradient at Pd is what is left of large parts that cancel. In our repeats of gradients over 0.3 × 10²¹ V/m² that passed our other checks, our DFT code's and VASP's sizes differed by over a quarter at 3 of 36 sites of Pd and 12 of 55 of Pt."], "caution": "Some of these results are doubtful; see the notes after them.", "values": {"sites": {"Ca": {"Vzz_1e21_V_per_m2": 0.76, "asymmetry": 0.6, "isotope": "43Ca", "quadrupole_coupling_size_MHz": 0.755, "highest_NQR_line_MHz": 0.156}, "Pd": {"Vzz_1e21_V_per_m2": -1.88, "asymmetry": 0.0, "isotope": "105Pd", "quadrupole_coupling_size_MHz": 30.0, "highest_NQR_line_MHz": 9.01}, "Zn1": {"Vzz_1e21_V_per_m2": null}, "Zn2": {"Vzz_1e21_V_per_m2": -1.16, "asymmetry": 0.25, "isotope": "67Zn", "quadrupole_coupling_size_MHz": 3.43, "highest_NQR_line_MHz": 1.02}, "Al1": {"Vzz_1e21_V_per_m2": -0.82, "asymmetry": 0.0, "Vzz_axis": "along c", "isotope": "27Al", "quadrupole_coupling_size_MHz": 2.9, "highest_NQR_line_MHz": 0.87}, "Al2": {"Vzz_1e21_V_per_m2": -0.78, "asymmetry": 0.0, "Vzz_axis": "along c", "isotope": "27Al", "quadrupole_coupling_size_MHz": 2.77, "highest_NQR_line_MHz": 0.831}, "Al3": {"Vzz_1e21_V_per_m2": 0.58, "asymmetry": 0.42, "Vzz_axis": "at right angles to c", "isotope": "27Al", "quadrupole_coupling_size_MHz": 2.07, "highest_NQR_line_MHz": 0.602}}}, "structure": {"cell": {"a": 4.174, "c": 10.95}, "sites": [["Ca", "2g", 0, 0.5, 0.2477], ["Pd", "1a", 0, 0, 0], ["Zn", "1b", 0.5, 0.5, 0], ["Zn", "2g", 0, 0.5, 0.6409], ["Al", "1c", 0.5, 0.5, 0.5], ["Al", "1d", 0, 0, 0.5], ["Al", "2g", 0, 0.5, 0.8716]], "relaxed_in": "r²SCAN", "starting_structure": "a calculated one from the Alexandria database"}, "ground_state": {"method": "r²SCAN", "program": "our DFT code", "energy_above_hull_meV_per_atom": 71, "magnetic_order": "none"}, "notes_on_the_results": {"notes": ["In 10²¹ V/m², Vzz comes out as −0.57 (asymmetry 0.00) at Zn1. That isn't given as a value, since it changes much with the k-points.", "By Löwdin's projections, Al1's p orbital along the axis of Vzz holds 1.05 electrons, and the two across it 0.83 each on average; Al2's p orbital along the axis of Vzz holds 1.04 electrons, and the two across it 0.83 each on average; Al3's p orbital along the axis of Vzz holds 0.95 electrons, and the two across it 0.91 each on average. These counts move charge from anions to cations, so they compare only between sites with like neighbours, and to about 0.03 electron. In our tests such counts followed large changes of a gradient, but not always those of about 10%.", "At Ca, Pd and Zn2, a coarser mesh of k-points may change the gradient by up to a quarter, or by 0.04 × 10²¹ V/m² where it is small."]}, "run_times": {"this_property": ["Our DFT code, r²SCAN single point with electric field gradients (10 atoms, 1,960 k-points): 18 s on 16 vCPUs (AMD EPYC).", "Our DFT code, r²SCAN single point with electric field gradients (10 atoms, 968 k-points): 33 s on 4 vCPUs (AMD EPYC).", "Our DFT code, r²SCAN single point (10 atoms, 432 k-points): 26 s on 4 vCPUs (AMD EPYC).", "Together these used 8.7 vCPU-minutes."]}}